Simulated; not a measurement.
{"formula": "Na2Cd(SO4)2·4H2O", "space_group": "P2_1/c", "property": "a calculation that gave no result", "of": {"calculation": "Bader's analysis"}, "method": {"name": "Bader's analysis, for the crystal as relaxed in r²SCAN", "program": "dft"}, "notes": ["The remaining notes are on the crystal's structure and ground state.", "The gap in r²SCAN is typically 20 to 30% too narrow, by our tests."], "structure": {"cell": {"a": 5.519, "b": 8.395, "c": 11.275, "beta": 98.44}, "sites": [["Na", "4e", 0.1207, 0.0754, 0.3667], ["Cd", "2a", 0, 0, 0], ["H", "4e", 0.22, 0.6488, 0.332], ["H", "4e", 0.2412, 0.0367, 0.806], ["H", "4e", 0.2515, 0.7133, 0.0148], ["H", "4e", 0.3421, 0.7105, 0.6381], ["S", "4e", 0.3834, 0.2091, 0.6374], ["O", "4e", 0.127, 0.549, 0.3204], ["O", "4e", 0.193, 0.7301, 0.5811], ["O", "4e", 0.2109, 0.092, 0.5766], ["O", "4e", 0.3442, 0.1319, 0.0808], ["O", "4e", 0.3558, 0.2193, 0.7672], ["O", "4e", 0.3578, 0.6623, 0.8699]], "relaxed_in": "r²SCAN", "starting_structure": "a measured one from the Crystallography Open Database"}, "ground_state": {"method": "r²SCAN", "program": "dft", "energy_above_hull_meV_per_atom": 1, "magnetic_order": "none"}, "notes_on_the_results": {"notes": ["The DFT code has no result, since this run didn't finish."]}, "run_times": {"this_calculation": ["r²SCAN single point with Bader charges, stopped by an error, 3 runs (50 atoms, 84 k-points): 3.0 to 4.7 min each on 16 vCPUs (AMD EPYC), summing to 11 min."]}}